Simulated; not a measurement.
{"formula": "MgVO2", "space_group": "Fd-3m", "property": "dielectric response", "method": {"name": "r²SCAN+U (U = 1 eV on V) finite displacements for the vibrations and the Born charges, by forces and Berry phases, and HSE06 perturbation theory for the electronic permittivity, at 0 K, in its magnetic order and averaged over that order's domains", "program": "dft", "known_error": "In our tests of this method on magnetic insulators in which HSE06 gave a value, most of them with a U, the electronic permittivity was typically 5% from the measured one (12 crystals, whose mean errors reached 10%), and the static one typically 7% (15, many measured at room temperature, whose mean errors reached 21%)."}, "notes": ["Perturbation theory here doesn't take r²SCAN with spin, so the electronic permittivity is HSE06's, on the same structure.", "The indices and the reflectance, at normal incidence, hold well below the gap and above the vibrations, and the polarisability is by Clausius and Mossotti's relation.", "Tensors have x along a and y in the plane of a and b, and a Born tensor is that of the atom at its site's listed position, with a row for each direction of the field.", "The listed frequencies are harmonic, at Γ and transverse, with each degenerate set given once. Stability away from Γ wasn't calculated.", "The remaining notes are on the crystal's structure and ground state.", "In our tests on oxides, the gap in r²SCAN with a U missed measured ones by 0.5 eV on average, and was about as often too wide as too narrow.", "r²SCAN+U can choose the wrong magnetic order, or give one to a crystal that really has none."], "caution": "The crystal's structure or ground state is in some doubt; see the notes after the results.", "structure": {"origin_choice": 2, "cell": {"a": 8.526}, "sites": [["Mg", "16c", 0, 0, 0], ["V", "16d", 0.5, 0.5, 0.5], ["O", "32e", 0.2459, 0.2459, 0.2459]], "relaxed_in": "r²SCAN+U (U = 1 eV on V)", "starting_structure": "a calculated one from the Open Quantum Materials Database"}, "values": {"static_permittivity": 9.25, "electronic_permittivity": 4.05, "ionic_permittivity": 5.19, "refractive_index": 2.01, "principal_refractive_indices": [2.013, 2.013, 2.013], "birefringence": 0.0, "reflectance_below_the_gap": 0.113, "electronic_polarisability_Å3_per_formula_unit": 4.66, "static_permittivity_tensor": [[9.25, 0, 0], [0, 9.25, 0], [0, 0, 9.25]], "electronic_permittivity_tensor": [[4.05, 0, 0], [0, 4.05, 0], [0, 0, 4.05]], "born_charges_e": [{"site": "Mg", "mean": 2.22, "tensor": [[2.22, -0.17, -0.17], [-0.17, 2.22, -0.17], [-0.17, -0.17, 2.22]]}, {"site": "V", "mean": 1.76, "tensor": [[1.76, 0.12, 0.12], [0.12, 1.76, 0.12], [0.12, 0.12, 1.76]]}, {"site": "O", "mean": -1.99, "tensor": [[-1.99, 0.01, 0.01], [0.01, -1.99, 0.01], [0.01, 0.01, -1.99]]}], "infrared_active_frequencies_cm-1": [216, 274, 435, 441, 472], "permittivity_that_each_adds": [0.02, 0.23, 2.33, 2.41, 0.2], "other_optical_frequencies_cm-1": [237, 258, 277, 286, 365, 398, 404, 409, 449, 453, 485, 540, 546, 571], "highest_polar_longitudinal_frequency_cm-1": 657}, "ground_state": {"method": "r²SCAN+U", "program": "dft", "energy_above_hull_meV_per_atom": 3, "magnetic_order": "antiferromagnetic"}, "notes_on_the_results": {"notes": ["Of the 5.19 that the ions add to the mean permittivity, 2.41 comes from the vibration at 441 cm⁻¹ (kinetic energy 48% O, 30% V and 21% Mg) and 2.33 from that at 435 cm⁻¹ (66% Mg and 32% O). The lowest vibration that adds 0.1 or more is at 274 cm⁻¹ (74% Mg and 23% V), and adds 0.23. The polar vibrations' mean frequency, weighted by what each adds and taken over inverse squares, is 425 cm⁻¹.", "The lowest optical vibration's kinetic energy is 78% V and 13% O, and the highest one's 100% O.", "The structure's symmetry forbids piezoelectricity.", "For comparison, the crystal was relaxed again and calculated wholly in PBEsol, with a U of 2.4 eV on V. Its volume there is 0.5% smaller. Its gap on the k-mesh is then 1.82 eV. That gives a mean electronic permittivity of 4.60 and a static one of 9.99, with the lowest vibration at 212 cm⁻¹. That relaxation, and any run in PBEsol with phonons or Berry phases, count in this record's times, but not in its values.", "The remaining notes are on the crystal's structure and ground state.", "The lowest calculated mixture of competing phases rests on the fitted energy of V, with which that metal's compounds are usually off by 0.1 eV for each of its atoms, and seldom by over 0.3. Alloys and other metal-rich compounds of V are left out in r²SCAN+U, and one of them might lower the mixture.", "In its magnetic order, a distortion shifts atoms by up to 0.03 Å, which is averaged out in the structure that is given."]}, "run_times": {"this_property": ["r²SCAN+U finite-difference Γ-point phonons with their ground state (32 atoms, 64 k-points, spin-polarised): 3.3 min on 16 vCPUs (AMD EPYC).", "r²SCAN+U single point with Berry-phase polarisation, 13 runs (32 atoms, 100 k-points, spin-polarised): 14 to 65 s each on 16 vCPUs (AMD EPYC), summing to 11 min.", "HSE06 single point (32 atoms, 18 k-points, spin-polarised): 37 s on 16 vCPUs (AMD EPYC).", "HSE06 DFPT permittivity and Born charges with their ground state (32 atoms, 18 k-points, further k-points of its own for the field's response, spin-polarised): 3.9 min on 32 vCPUs (AMD EPYC).", "PBEsol+U single point, 2 runs (32 atoms, spin-polarised): 18 s (36 k-points) and 34 s (108 k-points) on 4 vCPUs (AMD EPYC).", "PBEsol+U relaxation (32 atoms, 36 k-points, spin-polarised, 7 steps): 12 s on 16 vCPUs (AMD EPYC).", "PBEsol+U single point with band energies, 2 runs (32 atoms, 108 k-points, spin-polarised): 22 s (bands at 22 k-points) and 35 s (bands at 64 k-points) on 16 vCPUs (AMD EPYC).", "PBEsol+U DFPT Γ-point phonons, permittivity and Born charges with their ground state (32 atoms, 64 k-points, further k-points of its own for the field's response, spin-polarised): 2.8 min on 16 vCPUs (AMD EPYC).", "Together these used 7.2 vCPU-hours."]}}